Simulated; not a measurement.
{"formula": "C7H8N2S", "space_group": "P2_1/c", "property": "orbital make-up of the electronic states", "method": {"name": "r²SCAN+rVV10, with Löwdin's projections of the states", "program": "our DFT code", "known_error": "In our tests on 61 crystals, our DFT code and VASP agreed within 0.05 eV on a centre and 1 point on a share nine times in ten, but another choice of orbitals often changes a share by 10 to 60% of itself, and typically moves a centre by 0.1 eV, or by 0.3 for an early metal's d and 0.7 for a metal's p."}, "notes": ["Our DFT code projects the states on free atoms' orbitals, made orthogonal by Löwdin's method, and our own script averages over energy, so counts and shares are approximate.", "A shell's centre is the mean energy of the middle 80% of its filled states, over all its element's atoms, and its marks are the means around their 10% and 90% points. Its count includes its share of the bonds, so a formally empty shell has one too.", "Energies are from the valence-band top, and states are counted down to −12 eV. A shell may have gaps between its marks, so its centre is a mean and needn't be a level. Weight in a distant band can pull a mark far out, and the centre too.", "The shares of the highest filled and the lowest empty state are means over any states that are degenerate with them. Those within 0.3 eV can differ, since a flatter band nearby can outweigh that state.", "The rest of the states lies in shells that aren't named, such as most elements' outer s, or in no orbital, as between the atoms.", "The remaining notes are on the crystal's structure and ground state.", "In a crystal of molecules, the gap in r²SCAN+rVV10 was typically 35 to 45% narrower than by G₀W₀ in our tests."], "caution": "Some of these results are doubtful; see the notes after them.", "structure": {"cell": {"a": 5.422, "b": 14.955, "c": 8.742, "beta": 90.08}, "sites": [["C", "4e", 0.0331, 0.1919, 0.3696], ["C", "4e", 0.0989, 0.1409, 0.0018], ["C", "4e", 0.104, 0.6569, 0.5921], ["C", "4e", 0.1387, 0.741, 0.6576], ["C", "4e", 0.2357, 0.2075, 0.4636], ["C", "4e", 0.2673, 0.2088, 0.0299], ["C", "4e", 0.3597, 0.5542, 0.7465], ["H", "4e", -0.0081, 0.6265, 0.1817], ["H", "4e", 0.123, 0.0754, 0.0526], ["H", "4e", 0.1036, 0.623, 0.8724], ["H", "4e", 0.3001, 0.7462, 0.2276], ["H", "4e", 0.3048, 0.5561, 0.9774], ["H", "4e", 0.3683, 0.1547, 0.4837], ["H", "4e", 0.3489, 0.5595, 0.5147], ["H", "4e", 0.4229, 0.1954, 0.1043], ["N", "4e", 0.2515, 0.5819, 0.875], ["N", "4e", 0.2801, 0.5877, 0.6125], ["S", "4e", 0.4081, 0.5223, 0.2494]], "relaxed_in": "r²SCAN+rVV10", "starting_structure": "a measured one from the Crystallography Open Database"}, "values": {"filled_shells": {"C 2p": {"electrons_per_atom": 2.7, "centre_eV": -4.86, "lower_mark_eV": -9.6, "upper_mark_eV": -1.1}, "H 1s": {"electrons_per_atom": 0.6, "centre_eV": -6.45, "lower_mark_eV": -10.2, "upper_mark_eV": -3.3}, "N 2p": {"electrons_per_atom": 3.9, "centre_eV": -5.93, "lower_mark_eV": -10.4, "upper_mark_eV": -0.8}, "S 3p": {"electrons_per_atom": 4.5, "centre_eV": -1.1, "lower_mark_eV": -4.5, "upper_mark_eV": -0.1}}, "shares_within_0.3_eV_of_the_valence_band_top_percent": {"S 3p": 70, "N 2p": 14, "C 2p": 13, "H 1s": 1, "the rest": 2}, "shares_within_0.3_eV_of_the_conduction_band_bottom_percent": {"C 2p": 77, "N 2p": 7, "S 3p": 6, "H 1s": 3, "the rest": 8}, "shares_of_the_highest_filled_state_percent": {"S 3p": 67, "C 2p": 18, "N 2p": 14, "H 1s": 1, "the rest": 1}, "shares_of_the_lowest_empty_state_percent": {"C 2p": 76, "N 2p": 8, "S 3p": 6, "H 1s": 1, "the rest": 8}}, "ground_state": {"method": "r²SCAN+rVV10", "program": "our DFT code", "energy_above_hull_meV_per_atom": 159, "magnetic_order": "none"}, "notes_on_the_results": {"notes": ["What a shell has below the lowest energy that is counted, as in the 2s bands of N, O and F, is left out, so its count can be short. That limit may run through a band here, so the marks and centres of H 1s and N 2p may depend on it.", "The remaining notes are on the crystal's structure and ground state.", "Its volume ends 7% smaller than in the measured structure from which it began. The calculation leaves out thermal and zero-point expansion."]}, "run_times": {"this_property": ["Our DFT code, r²SCAN+rVV10 single point with density of states (72 atoms, 45 k-points, 280-point k-mesh for the density of states): 69 s on 16 vCPUs (AMD EPYC)."]}}